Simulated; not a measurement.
{"material": "amorphous Hf₀.₉In₀.₁O₁.₉₅ on Si", "family": "amorphous insulators on silicon, germanium and other cubic channels", "design": {"channel": "Si", "host": "Hf", "guest": "In", "share": 0.1, "nitrogen": 0}, "what": "one periodic stack of amorphous Hf₀.₉In₀.₁O₁.₉₅ and Si(001), with two interfaces", "formula": "Hf34In4O90Si88", "method": "A stack is periodic, with two abrupt interfaces on Si(001), and has no native oxide, interlayer, hydrogen or fixed charge. The insulator has just enough extra anions to take the electrons of the faces' cut bonds. The insulator was melted and quenched between the faces by the learned potential PET-MAD, with every mass set to 25 u, under restraints that keep the channel whole, its back bonds free of anions, the anions apart and the film unpolarised. Then r²SCAN relaxed it for up to about eight steps at one k-point, with the channel's inner planes held, and lined up the two sides by the potentials at their atoms. The insulator's edges are medians over 6 cells of the glass alone, which PET-MAD quenched and r²SCAN relaxed. They are from PBE0 with 1/ε∞ of exact exchange, in one snapshot of PET-MAD's zero-point and 300 K vibrations. The channel's edges are HSE06's at r²SCAN's lattice, with the valence edge raised as spin–orbit coupling raises r²SCAN's. The code is our DFT code, but for the channel's lattice and spin–orbit shift and the glass's ε∞, which are VASP's.", "check_against_measurements": {"summary": "This method failed its check, against internal photoemission from one group on 12 channels and photoemission from seven groups on silicon. Between channels, a change in the insulator's conduction edge over the channel's valence edge was 0.68 eV off (root mean square), where 0.5 was allowed and predicting no change gives 0.70. A change of insulator was 0.69 eV off for electrons, against 0.64, and 0.87 for holes, against 0.92. Without silica, both were about twice as far off as predicting no change. Against internal photoemission, the conduction edges of insulators other than silica lay 0.5 eV too low on silicon, on average, and 0.5 eV too high on germanium. Barriers for holes were 0.7 eV too high on average, and Al₂O₃'s and HfO₂'s on silicon 0.9 to 2.3 eV too high. Nine of the alloy channels weren't compared, SiGe among them. The channel's gap, which the barrier for electrons subtracts, is unchecked, as are the density, the permittivity and the bonds.", "properties": {}}, "caveats": ["The potential feels no long-range field, and it sets where the ions near the interface end up, and so the interface's dipole. Melting eight pairs again in r²SCAN moved their mean barriers by up to 0.7 eV, and the standard errors leave that out.", "A stack has a gap if r²SCAN gives it over 0.3 eV at its one k-point. The others are averaged in, and the mean is unsound if they are the majority.", "By our own rule, a cell is partly crystallised if its cations' strongest Bragg peak is over half a perfect crystal's. Glassy ones have 0.15 to 0.4 of it, and some lie between.", "The hybrid's gaps of these glasses can miss those of real films by about 2 eV either way. Silica's is 9.9 eV against a measured 8.9 (Afanas'ev and Stesmans, 2000)."], "against_photoemission": "This very pair wasn't compared. In the check's HfO₂ on Si, the insulator's conduction edge over the channel's valence edge is 0.65 eV below the median of 3 series of measurements (whose values span 0.1 eV), and the barrier for holes is 1.12 eV above the median of 6 series of measurements (whose values span 0.6 eV). In the check's Hf₀.₉Si₀.₁O₂ on Si, the insulator's conduction edge over the channel's valence edge is 0.25 eV below one group's measured value, and the barrier for holes is 0.63 eV above one group's measured value. This design may miss by another amount.", "this_stack": {"electron_barrier_ev": 1.839, "hole_barrier_ev": 2.745, "r2scan_gap_at_one_k_point_ev": 0.103}, "mean_of_all_stacks": {"electron_barrier_ev": 1.417, "hole_barrier_ev": 3.167, "percent_with_a_gap": 50.0}, "partly_crystallised": false, "strongest_bragg_peak_of_the_cations": 0.306, "mean_atom_of_the_channel_faces": {"bonds_to_insulator_anions": 2.0, "bonds_to_insulator_cations": 0.0, "bonds_along_the_face": 0.0, "share_with_under_four_bonds": 0.0}, "largest_force_left_ev_angstrom": 0.068, "quench_ps": 13.8, "structure_from_learned_potential": {"lattice_angstrom": [[10.88, 0.0, 0.0], [0.0, 10.88, 0.0], [0.0, 0.0, 31.16]], "sites_fractional": [["Si", 0.977, 0.9988, 0.4399], ["Si", 0.2866, 0.2816, 0.4392], ["Si", 0.0428, 0.5201, 0.443], ["Si", 0.2431, 0.7391, 0.4374], ["Si", 0.5303, 0.0312, 0.4417], ["Si", 0.7377, 0.2425, 0.4345], ["Si", 0.4839, 0.4989, 0.4332], ["Si", 0.7846, 0.7739, 0.437], ["Si", 0.1368, 0.3789, 0.3949], ["Si", 0.3852, 0.1317, 0.3957], ["Si", 0.1276, 0.8864, 0.3977], ["Si", 0.3726, 0.631, 0.3895], ["Si", 0.6262, 0.383, 0.3921], ["Si", 0.8756, 0.1299, 0.3915], ["Si", 0.6314, 0.8805, 0.3964], ["Si", 0.8912, 0.6251, 0.3964], ["Si", 0.0048, 0.2563, 0.3507], ["Si", 0.2555, 0.0045, 0.3521], ["Si", 0.0075, 0.7552, 0.3511], ["Si", 0.2505, 0.5021, 0.3478], ["Si", 0.504, 0.2535, 0.349], ["Si", 0.7506, 0.0019, 0.3491], ["Si", 0.5046, 0.7576, 0.3504], ["Si", 0.7584, 0.5054, 0.3509], ["Si", 0.125, 0.125, 0.3055], ["Si", 0.375, 0.375, 0.3055], ["Si", 0.125, 0.625, 0.3055], ["Si", 0.375, 0.875, 0.3055], ["Si", 0.625, 0.125, 0.3055], ["Si", 0.875, 0.375, 0.3055], ["Si", 0.625, 0.625, 0.3055], ["Si", 0.875, 0.875, 0.3055], ["Si", 0.0, 0.0, 0.2619], ["Si", 0.25, 0.25, 0.2619], ["Si", 0.0, 0.5, 0.2619], ["Si", 0.25, 0.75, 0.2619], ["Si", 0.5, 0.0, 0.2619], ["Si", 0.75, 0.25, 0.2619], ["Si", 0.5, 0.5, 0.2619], ["Si", 0.75, 0.75, 0.2619], ["Si", 0.125, 0.375, 0.2182], ["Si", 0.375, 0.125, 0.2182], ["Si", 0.125, 0.875, 0.2182], ["Si", 0.375, 0.625, 0.2182], ["Si", 0.625, 0.375, 0.2182], ["Si", 0.875, 0.125, 0.2182], ["Si", 0.625, 0.875, 0.2182], ["Si", 0.875, 0.625, 0.2182], ["Si", 0.0, 0.25, 0.1746], ["Si", 0.25, 0.0, 0.1746], ["Si", 0.0, 0.75, 0.1746], ["Si", 0.25, 0.5, 0.1746], ["Si", 0.5, 0.25, 0.1746], ["Si", 0.75, 0.0, 0.1746], ["Si", 0.5, 0.75, 0.1746], ["Si", 0.75, 0.5, 0.1746], ["Si", 0.125, 0.125, 0.1309], ["Si", 0.375, 0.375, 0.1309], ["Si", 0.125, 0.625, 0.1309], ["Si", 0.375, 0.875, 0.1309], ["Si", 0.625, 0.125, 0.1309], ["Si", 0.875, 0.375, 0.1309], ["Si", 0.625, 0.625, 0.1309], ["Si", 0.875, 0.875, 0.1309], ["Si", 0.0017, 0.9988, 0.088], ["Si", 0.2495, 0.2512, 0.0854], ["Si", 0.0049, 0.4961, 0.0857], ["Si", 0.2535, 0.746, 0.0856], ["Si", 0.4991, 0.0001, 0.0859], ["Si", 0.749, 0.2488, 0.086], ["Si", 0.5028, 0.4952, 0.0862], ["Si", 0.7513, 0.7467, 0.089], ["Si", 0.1273, 0.375, 0.0381], ["Si", 0.3742, 0.1247, 0.0412], ["Si", 0.126, 0.8737, 0.044], ["Si", 0.3787, 0.6175, 0.0412], ["Si", 0.6224, 0.3665, 0.0402], ["Si", 0.8754, 0.1212, 0.0443], ["Si", 0.6271, 0.869, 0.0455], ["Si", 0.8718, 0.6185, 0.0453], ["Si", 0.0139, 0.2231, 0.9982], ["Si", 0.2265, 0.0185, 0.9991], ["Si", 0.9742, 0.7677, 0.0049], ["Si", 0.2789, 0.4782, 0.9928], ["Si", 0.4795, 0.2601, 0.993], ["Si", 0.7702, 0.9733, 0.0024], ["Si", 0.532, 0.7205, 0.0011], ["Si", 0.7361, 0.5092, 0.9988], ["O", 0.7093, 0.0193, 0.9588], ["Hf", 0.0989, 0.7741, 0.8268], ["O", 0.3455, 0.1947, 0.6788], ["Hf", 0.328, 0.3746, 0.6601], ["In", 0.6383, 0.5816, 0.6363], ["Hf", 0.4423, 0.8991, 0.5428], ["Hf", 0.6673, 0.5523, 0.8191], ["O", 0.5132, 0.6171, 0.7864], ["O", 0.7697, 0.4508, 0.6542], ["O", 0.1465, 0.6297, 0.4595], ["Hf", 0.9502, 0.375, 0.6568], ["O", 0.1278, 0.7205, 0.7513], ["O", 0.4698, 0.461, 0.6345], ["O", 0.2883, 0.3811, 0.8442], ["O", 0.1361, 0.3258, 0.6728], ["Hf", 0.4424, 0.5809, 0.727], ["Hf", 0.2601, 0.2032, 0.546], ["In", 0.7527, 0.9833, 0.7219], ["O", 0.9709, 0.2857, 0.8522], ["O", 0.9535, 0.2568, 0.9527], ["O", 0.3791, 0.3694, 0.9806], ["O", 0.5119, 0.4262, 0.8336], ["O", 0.752, 0.4185, 0.8601], ["Hf", 0.6893, 0.3978, 0.7117], ["O", 0.3858, 0.3926, 0.4491], ["O", 0.6181, 0.571, 0.7053], ["O", 0.2742, 0.5396, 0.6891], ["O", 0.2727, 0.9717, 0.9531], ["O", 0.8811, 0.8855, 0.4454], ["O", 0.0932, 0.0512, 0.8872], ["Hf", 0.4631, 0.4116, 0.5698], ["O", 0.2969, 0.5383, 0.7688], ["O", 0.6714, 0.6683, 0.8734], ["Hf", 0.1325, 0.5437, 0.7318], ["Hf", 0.6418, 0.2467, 0.5245], ["O", 0.5148, 0.0083, 0.7147], ["O", 0.4433, 0.2415, 0.5332], ["O", 0.4113, 0.6938, 0.8653], ["O", 0.6063, 0.2656, 0.5903], ["O", 0.0643, 0.4138, 0.7735], ["O", 0.7902, 0.4554, 0.9546], ["Hf", 0.4937, 0.9072, 0.6614], ["Hf", 0.2588, 0.9696, 0.8899], ["O", 0.0279, 0.9226, 0.5654], ["Hf", 0.7266, 0.1597, 0.6213], ["O", 0.686, 0.9907, 0.6508], ["O", 0.7828, 0.686, 0.7999], ["O", 0.595, 0.4132, 0.5181], ["Hf", 0.9607, 0.2547, 0.7632], ["O", 0.8735, 0.3515, 0.7176], ["Hf", 0.2259, 0.8192, 0.6994], ["O", 0.3117, 0.1105, 0.8454], ["O", 0.2347, 0.5464, 0.9492], ["O", 0.3117, 0.9154, 0.6513], ["O", 0.5399, 0.5907, 0.4681], ["O", 0.9996, 0.0669, 0.4838], ["O", 0.1759, 0.8007, 0.8879], ["O", 0.4841, 0.9824, 0.4875], ["O", 0.7876, 0.297, 0.4791], ["Hf", 0.1091, 0.6357, 0.9133], ["O", 0.1741, 0.602, 0.8421], ["O", 0.3987, 0.7575, 0.7064], ["O", 0.3132, 0.7837, 0.5673], ["Hf", 0.2263, 0.059, 0.7881], ["O", 0.8115, 0.5217, 0.5371], ["O", 0.0722, 0.2435, 0.5521], ["O", 0.7864, 0.1679, 0.882], ["In", 0.9522, 0.0875, 0.5483], ["O", 0.0172, 0.4534, 0.4879], ["Hf", 0.4876, 0.188, 0.7231], ["In", 0.1044, 0.4143, 0.8413], ["Hf", 0.5367, 0.7888, 0.8945], ["Hf", 0.7004, 0.2665, 0.826], ["O", 0.0936, 0.6693, 0.5677], ["O", 0.2354, 0.2257, 0.4829], ["O", 0.7717, 0.0248, 0.5746], ["O", 0.515, 0.9612, 0.5972], ["O", 0.9481, 0.9092, 0.8283], ["O", 0.1218, 0.1224, 0.9898], ["Hf", 0.8125, 0.785, 0.8506], ["Hf", 0.1643, 0.1356, 0.681], ["O", 0.8748, 0.8712, 0.9893], ["O", 0.8898, 0.2129, 0.6388], ["O", 0.306, 0.3191, 0.5979], ["O", 0.6293, 0.145, 0.4576], ["O", 0.2092, 0.9861, 0.7262], ["O", 0.0162, 0.5568, 0.6795], ["Hf", 0.9528, 0.0948, 0.8523], ["O", 0.1259, 0.0643, 0.6277], ["O", 0.817, 0.2436, 0.5558], ["O", 0.3053, 0.7773, 0.4833], ["O", 0.0711, 0.1346, 0.8015], ["O", 0.4612, 0.962, 0.8939], ["O", 0.0258, 0.7034, 0.9622], ["O", 0.7537, 0.7192, 0.4824], ["O", 0.5736, 0.571, 0.5753], ["Hf", 0.3697, 0.552, 0.8281], ["O", 0.2316, 0.897, 0.8174], ["O", 0.6033, 0.7954, 0.5459], ["O", 0.3352, 0.1957, 0.7674], ["O", 0.8297, 0.7302, 0.6114], ["O", 0.5579, 0.1936, 0.8614], ["O", 0.5312, 0.1928, 0.9508], ["O", 0.5648, 0.2198, 0.7812], ["Hf", 0.8753, 0.3614, 0.9078], ["O", 0.6347, 0.6162, 0.9885], ["Hf", 0.6577, 0.602, 0.5191], ["Hf", 0.1771, 0.9084, 0.597], ["Hf", 0.9927, 0.6523, 0.6198], ["O", 0.0193, 0.1466, 0.719], ["O", 0.5971, 0.7676, 0.6432], ["Hf", 0.6151, 0.0751, 0.9079], ["O", 0.6449, 0.2278, 0.687], ["O", 0.2875, 0.0227, 0.5567], ["O", 0.7168, 0.4121, 0.7776], ["O", 0.6893, 0.9099, 0.8765], ["O", 0.9788, 0.4659, 0.5999], ["O", 0.0193, 0.4757, 0.8999], ["O", 0.9659, 0.7023, 0.8692], ["Hf", 0.2349, 0.6552, 0.5292], ["Hf", 0.9307, 0.389, 0.5404], ["O", 0.4677, 0.3859, 0.7159], ["Hf", 0.702, 0.8631, 0.5962], ["Hf", 0.416, 0.2551, 0.8253], ["O", 0.8278, 0.1648, 0.7954], ["O", 0.494, 0.7742, 0.955], ["O", 0.3318, 0.513, 0.5402], ["O", 0.1119, 0.782, 0.6487]]}, "structure_after_r2scan": {"lattice_angstrom": [[10.88, 0.0, 0.0], [0.0, 10.88, 0.0], [0.0, 0.0, 31.16]], "sites_fractional": [["Si", 0.9722, 0.9953, 0.4409], ["Si", 0.2809, 0.279, 0.4385], ["Si", 0.0385, 0.5179, 0.4424], ["Si", 0.2419, 0.7366, 0.4381], ["Si", 0.5263, 0.0285, 0.4415], ["Si", 0.7361, 0.2394, 0.4355], ["Si", 0.4788, 0.494, 0.4332], ["Si", 0.7804, 0.7697, 0.4378], ["Si", 0.1324, 0.3779, 0.3939], ["Si", 0.3824, 0.1295, 0.3952], ["Si", 0.1266, 0.8847, 0.3982], ["Si", 0.3709, 0.6304, 0.3894], ["Si", 0.6253, 0.3803, 0.3927], ["Si", 0.8741, 0.1287, 0.3917], ["Si", 0.6281, 0.8783, 0.3965], ["Si", 0.8879, 0.6226, 0.3961], ["Si", 0.0028, 0.2542, 0.3505], ["Si", 0.2535, 0.0027, 0.352], ["Si", 0.0061, 0.7537, 0.3519], ["Si", 0.2492, 0.5012, 0.3482], ["Si", 0.503, 0.2521, 0.3496], ["Si", 0.7492, 0.0003, 0.3499], ["Si", 0.5034, 0.756, 0.3503], ["Si", 0.7563, 0.5033, 0.351], ["Si", 0.125, 0.125, 0.3055], ["Si", 0.375, 0.375, 0.3055], ["Si", 0.125, 0.625, 0.3055], ["Si", 0.375, 0.875, 0.3055], ["Si", 0.625, 0.125, 0.3055], ["Si", 0.875, 0.375, 0.3055], ["Si", 0.625, 0.625, 0.3055], ["Si", 0.875, 0.875, 0.3055], ["Si", 0.0, 0.0, 0.2619], ["Si", 0.25, 0.25, 0.2619], ["Si", 0.0, 0.5, 0.2619], ["Si", 0.25, 0.75, 0.2619], ["Si", 0.5, 0.0, 0.2619], ["Si", 0.75, 0.25, 0.2619], ["Si", 0.5, 0.5, 0.2619], ["Si", 0.75, 0.75, 0.2619], ["Si", 0.125, 0.375, 0.2182], ["Si", 0.375, 0.125, 0.2182], ["Si", 0.125, 0.875, 0.2182], ["Si", 0.375, 0.625, 0.2182], ["Si", 0.625, 0.375, 0.2182], ["Si", 0.875, 0.125, 0.2182], ["Si", 0.625, 0.875, 0.2182], ["Si", 0.875, 0.625, 0.2182], ["Si", 0.0, 0.25, 0.1746], ["Si", 0.25, 0.0, 0.1746], ["Si", 0.0, 0.75, 0.1746], ["Si", 0.25, 0.5, 0.1746], ["Si", 0.5, 0.25, 0.1746], ["Si", 0.75, 0.0, 0.1746], ["Si", 0.5, 0.75, 0.1746], ["Si", 0.75, 0.5, 0.1746], ["Si", 0.125, 0.125, 0.1309], ["Si", 0.375, 0.375, 0.1309], ["Si", 0.125, 0.625, 0.1309], ["Si", 0.375, 0.875, 0.1309], ["Si", 0.625, 0.125, 0.1309], ["Si", 0.875, 0.375, 0.1309], ["Si", 0.625, 0.625, 0.1309], ["Si", 0.875, 0.875, 0.1309], ["Si", 0.9997, 0.9999, 0.0881], ["Si", 0.2475, 0.2516, 0.0857], ["Si", 0.003, 0.4975, 0.0862], ["Si", 0.2517, 0.7473, 0.0858], ["Si", 0.4979, 0.0006, 0.0862], ["Si", 0.7478, 0.2493, 0.0863], ["Si", 0.5012, 0.4958, 0.0864], ["Si", 0.7485, 0.7482, 0.0892], ["Si", 0.122, 0.3744, 0.0386], ["Si", 0.3707, 0.1231, 0.0415], ["Si", 0.1225, 0.8738, 0.0441], ["Si", 0.3741, 0.617, 0.0416], ["Si", 0.6196, 0.3657, 0.0404], ["Si", 0.8703, 0.1197, 0.0441], ["Si", 0.6228, 0.8691, 0.0451], ["Si", 0.8679, 0.6184, 0.0461], ["Si", 0.0075, 0.2234, 0.999], ["Si", 0.22, 0.0208, 0.9999], ["Si", 0.969, 0.7678, 0.0065], ["Si", 0.2745, 0.4748, 0.9947], ["Si", 0.475, 0.2589, 0.9945], ["Si", 0.766, 0.9716, 0.0021], ["Si", 0.5264, 0.7194, 0.002], ["Si", 0.7311, 0.5107, 0.0], ["O", 0.7015, 0.0162, 0.9588], ["Hf", 0.0787, 0.7737, 0.8337], ["O", 0.3294, 0.184, 0.6776], ["Hf", 0.3107, 0.3634, 0.6584], ["In", 0.6239, 0.5747, 0.6364], ["Hf", 0.4212, 0.8854, 0.5394], ["Hf", 0.65, 0.5457, 0.8192], ["O", 0.4957, 0.6083, 0.7849], ["O", 0.7517, 0.4389, 0.6538], ["O", 0.1426, 0.6275, 0.4583], ["Hf", 0.9344, 0.3613, 0.6552], ["O", 0.108, 0.7101, 0.7432], ["O", 0.4515, 0.4539, 0.6333], ["O", 0.2699, 0.3759, 0.8425], ["O", 0.1202, 0.3111, 0.6692], ["Hf", 0.4233, 0.5718, 0.7253], ["Hf", 0.246, 0.1948, 0.5442], ["In", 0.7229, 0.9684, 0.7212], ["O", 0.9573, 0.2799, 0.8536], ["O", 0.9425, 0.2554, 0.9539], ["O", 0.3754, 0.3681, 0.9819], ["O", 0.4944, 0.4199, 0.833], ["O", 0.7363, 0.4127, 0.8602], ["Hf", 0.6741, 0.3882, 0.7114], ["O", 0.3795, 0.3894, 0.4486], ["O", 0.6, 0.5607, 0.7048], ["O", 0.2563, 0.5256, 0.6875], ["O", 0.2635, 0.9736, 0.9534], ["O", 0.8778, 0.8806, 0.4443], ["O", 0.0768, 0.0466, 0.8879], ["Hf", 0.4495, 0.4035, 0.5692], ["O", 0.2772, 0.5358, 0.7676], ["O", 0.6508, 0.6611, 0.8737], ["Hf", 0.1142, 0.5332, 0.7293], ["Hf", 0.6265, 0.2388, 0.5244], ["O", 0.495, 0.9993, 0.7139], ["O", 0.4302, 0.233, 0.5308], ["O", 0.3929, 0.6874, 0.8647], ["O", 0.587, 0.2564, 0.5895], ["O", 0.0465, 0.4061, 0.7727], ["O", 0.7821, 0.4567, 0.9553], ["Hf", 0.4698, 0.8983, 0.6604], ["Hf", 0.2443, 0.9683, 0.8906], ["O", 0.0109, 0.9084, 0.5629], ["Hf", 0.7068, 0.151, 0.6217], ["O", 0.6586, 0.9828, 0.6495], ["O", 0.7697, 0.6776, 0.8019], ["O", 0.5829, 0.4056, 0.5171], ["Hf", 0.9456, 0.2462, 0.7626], ["O", 0.8572, 0.3408, 0.7166], ["Hf", 0.2021, 0.8087, 0.6967], ["O", 0.2936, 0.1043, 0.8448], ["O", 0.2273, 0.5393, 0.9506], ["O", 0.2868, 0.9208, 0.6507], ["O", 0.5316, 0.587, 0.4681], ["O", 0.9876, 0.0628, 0.4852], ["O", 0.1601, 0.7974, 0.8913], ["O", 0.477, 0.9795, 0.4868], ["O", 0.7844, 0.2932, 0.4804], ["Hf", 0.0987, 0.6264, 0.9162], ["O", 0.1543, 0.5998, 0.8423], ["O", 0.3763, 0.7479, 0.702], ["O", 0.2912, 0.7736, 0.5673], ["Hf", 0.207, 0.0498, 0.7872], ["O", 0.8006, 0.5133, 0.5347], ["O", 0.058, 0.2349, 0.5503], ["O", 0.7695, 0.163, 0.8824], ["In", 0.9366, 0.078, 0.5503], ["O", 0.0115, 0.4502, 0.4868], ["Hf", 0.4688, 0.1801, 0.723], ["In", 0.0857, 0.4123, 0.8406], ["Hf", 0.5175, 0.7834, 0.8946], ["Hf", 0.6826, 0.2615, 0.8262], ["O", 0.0736, 0.646, 0.5651], ["O", 0.2234, 0.2221, 0.4808], ["O", 0.7558, 0.0135, 0.5756], ["O", 0.4918, 0.9436, 0.5949], ["O", 0.928, 0.9025, 0.8311], ["O", 0.1179, 0.1262, 0.9896], ["Hf", 0.7936, 0.7759, 0.8535], ["Hf", 0.151, 0.12, 0.6785], ["O", 0.8719, 0.8707, 0.9887], ["O", 0.8704, 0.1982, 0.6394], ["O", 0.2925, 0.3079, 0.5958], ["O", 0.6271, 0.1404, 0.4567], ["O", 0.1875, 0.9735, 0.7261], ["O", 0.9986, 0.5439, 0.6763], ["Hf", 0.936, 0.0899, 0.8532], ["O", 0.1008, 0.0589, 0.6242], ["O", 0.7993, 0.2343, 0.5567], ["O", 0.3018, 0.7729, 0.4845], ["O", 0.0532, 0.1256, 0.8017], ["O", 0.4448, 0.9572, 0.894], ["O", 0.0216, 0.6956, 0.9654], ["O", 0.7474, 0.7159, 0.4831], ["O", 0.5627, 0.5605, 0.575], ["Hf", 0.3522, 0.5466, 0.8268], ["O", 0.2114, 0.8913, 0.8185], ["O", 0.5846, 0.7844, 0.5438], ["O", 0.3174, 0.186, 0.7668], ["O", 0.8064, 0.7164, 0.6099], ["O", 0.5403, 0.186, 0.8611], ["O", 0.5241, 0.1911, 0.9518], ["O", 0.5474, 0.2148, 0.7806], ["Hf", 0.8607, 0.3573, 0.909], ["O", 0.6315, 0.6186, 0.9891], ["Hf", 0.6472, 0.5967, 0.5192], ["Hf", 0.159, 0.9018, 0.5955], ["Hf", 0.9715, 0.6376, 0.6171], ["O", 0.0117, 0.1422, 0.7187], ["O", 0.5776, 0.7594, 0.6433], ["Hf", 0.6011, 0.0706, 0.9086], ["O", 0.6272, 0.2182, 0.6869], ["O", 0.271, 0.0136, 0.5538], ["O", 0.7001, 0.4067, 0.7775], ["O", 0.671, 0.9024, 0.8779], ["O", 0.9559, 0.45, 0.5982], ["O", 0.0058, 0.4703, 0.901], ["O", 0.9471, 0.6987, 0.8747], ["Hf", 0.2177, 0.6439, 0.5289], ["Hf", 0.9149, 0.3768, 0.5371], ["O", 0.4475, 0.3767, 0.7148], ["Hf", 0.6787, 0.8534, 0.5954], ["Hf", 0.3981, 0.2478, 0.8248], ["O", 0.8115, 0.1613, 0.7956], ["O", 0.4826, 0.7698, 0.9557], ["O", 0.3181, 0.5049, 0.5392], ["O", 0.0933, 0.7714, 0.6443]]}, "definitions": "The barrier for holes is the channel's valence edge less the insulator's, and that for electrons is the insulator's conduction edge less the channel's. By our own rule, the glass's valence edge passes over one filled level for every 20 anions, which in oxides usually puts it 0.2 to 0.7 eV under the highest, and with nitrogen can put it further. Its conduction edge passes over up to as many empty levels that are spread over fewer than ten atoms.", "run_times": ["r²SCAN and HSE06 on the channel's crystal in our DFT code (8 atoms): 26 s on 16 vCPUs (Intel Xeon).", "melt, quench and vibrations of the glass with PET-MAD, 6 runs (106 atoms): 1,585 to 1,782 s each on 4 vCPUs (AMD EPYC, Intel Xeon).", "r²SCAN relaxation of the glass in our DFT code, 6 runs (106 atoms): 212 to 595 s each on 16 vCPUs (AMD EPYC).", "levels of the glass in our DFT code, once with HSE06 and twice with dielectric-dependent PBE0, 6 runs (106 atoms): 540 to 1,050 s each on 16 vCPUs (AMD EPYC).", "melt and quench of the insulator on the channel with PET-MAD, 10 runs (216 atoms): 1,036 to 1,395 s each on 16 vCPUs (AMD EPYC).", "r²SCAN relaxation of the stack in our DFT code, 10 runs (216 atoms): 170 to 409 s each on 16 vCPUs (AMD EPYC, Intel Xeon)."]}